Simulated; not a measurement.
{"material": "amorphous SiO₂/largely crystalline HfO₂ with an oxide layer of 50% Sc and 50% Te", "family": "dipole layers between amorphous silica and largely crystalline hafnia", "design": {"dopant": "Sc", "codopant": "Te", "share": 50}, "added_cations_1e14_per_cm2": {"Sc": 3.63, "Te": 3.63}, "method": "Learned potentials made this structure. NEP89 quenched the two films, and PET-MAD relaxed them, and then, with every mass set to 25 u, melted the middle of the stack at 5000 K, held it at 3200 K for 4.5 ps, cooled it to 1400 K in 9 ps and then to 100 K, and relaxed it. r²SCAN at 500 eV (PAW, Γ point, dipole correction) then relaxed it for up to 12 steps, towards 0.12 eV/Å. Atoms tagged 0 stayed where the potentials put them, and those tagged 2 moved as one body. The undoped stacks' and crystalline oxides' values were calculated beforehand in the DFT code, with the same PAW files. A threshold shift is the vacuum step of a blank, which is the same stack with a layer of HfO₂, less this stack's.", "check_against_measurements": "This method missed its check: for six elements, differences between mean shifts were 0.32 V off, where 0.25 was allowed and predicting no change gives 0.44. That supports a large change's direction, and not its size. The other quantities are unchecked. Measured with Sc alone, in other stacks: −0.05 V for a whole film of its oxide, with fixed charge taken out (Adachi et al., ECS Transactions 11(4), 157, 2007). No measured shift was compared for Te.", "limits": "There is no silicon channel, gate metal or fixed charge, and the layer was put at the interface by hand. The potentials have no explicit long-range electrostatics. PET-MAD's energies favour large dipoles more than r²SCAN's do, so it probably exaggerates differences between layers. The slab's free faces can set its gap. The melt's height is fixed by an assumed volume for each oxide, which the added thickness mostly repeats.", "note": "This is one small glass. Its step scatters from glass to glass by 0.6 to 1.2 V, depending on the layer, so only the mean of many is a prediction. A state's shares are as the DFT code divides it among the atoms, and another division would give other shares.", "zero_of_the_shifts": "The blank only adds HfO₂ to HfO₂, which should shift nothing, yet its vacuum step lies 0.26 ± 0.05 V from that of the stack with no layer, for an unknown cause. So the zero of these shifts is unsure by about that much, and those from the blank were mostly more negative than the measured ones.", "threshold_shift_of_all_cells_V": {"mean": -0.511, "standard_error": 0.065, "cells": 126, "mean_from_the_stack_with_no_layer": -0.248}, "r2SCAN": {"vacuum_step_hafnia_less_silica_eV": -0.399, "slab_gap_eV": 3.589, "highest_filled_state_shares": {"Si": 0.0, "O": 0.94, "Hf": 0.05, "Sc": 0.0, "Te": 0.0}, "lowest_empty_state_shares": {"Si": 0.02, "O": 0.43, "Hf": 0.03, "Sc": 0.08, "Te": 0.44}, "threshold_shift_V": -1.074, "largest_force_left_eV_per_angstrom": 0.084, "dopants": {"Sc": {"effective_coordination_number": 5.1, "oxygen_bond_angstrom": 2.081, "share_of_its_oxygens_on_Si": 0.16, "share_of_its_oxygens_on_Hf": 0.74}, "Te": {"effective_coordination_number": 3.14, "oxygen_bond_angstrom": 1.905, "share_of_its_oxygens_on_Si": 0.23, "share_of_its_oxygens_on_Hf": 0.62}}, "Si_O_Si_bridges": 45, "oxygens_on_one_Si": 6, "O_O_bonds": 0}, "structure_from_the_learned_potentials": {"cell_angstrom": [10.5, 10.5, 29.0], "elements": "Si Si O O O O O Si O O Si O O O Si O O O Si O O Si Si O O O O Si O O O O Si O Si O Si O Si O O O O O Si O Si Si Si O O Si Si O O O O O O Si O O O O O Si O Si Si O Si O O O O Hf O Hf Hf Hf O O O O O O Hf Hf Hf O O O Hf Hf Hf O O O O O Hf O O O O Hf Hf O O Hf O Hf O O O Hf Hf O O O Hf Hf O O Hf O Hf Hf O Hf O Hf O O O O O O O O O O O O O O Sc O O Te O Sc O O O O O Te Sc Sc O O O Te Te O", "tags": "0001110101000000110010010001101100011110110111111000000001011011000101102221221221121121121221121121222211112222121212121211112221221111111122221111111111111111111111", "positions_angstrom": [[7.484, 8.54, 6.115], [7.099, 0.85, 6.104], [1.597, 6.34, 5.773], [5.625, 0.63, 12.158], [5.573, 4.899, 12.033], [8.506, 9.561, 11.544], [4.735, 9.194, 8.782], [1.733, 7.767, 10.98], [6.748, 2.186, 5.237], [0.18, 0.57, 10.961], [2.865, 2.581, 6.24], [6.34, 3.605, 7.348], [8.898, 7.745, 6.162], [1.711, 3.65, 5.803], [1.023, 4.974, 6.414], [5.766, 0.5, 7.003], [3.57, 5.126, 13.603], [9.476, 5.225, 12.792], [5.43, 6.338, 5.879], [4.28, 2.982, 5.6], [6.284, 2.649, 10.734], [6.027, 9.98, 8.254], [9.657, 0.68, 7.934], [10.017, 2.978, 11.323], [5.428, 6.012, 7.494], [2.886, 7.628, 7.73], [1.308, 4.886, 8.016], [5.082, 4.522, 13.534], [1.789, 6.507, 9.986], [9.919, 5.189, 6.222], [6.548, 0.247, 9.609], [1.414, 4.625, 12.111], [6.574, 5.019, 8.13], [10.076, 2.051, 8.728], [5.82, 3.424, 5.807], [1.805, 2.465, 10.117], [5.654, 1.167, 10.606], [5.15, 2.904, 13.607], [2.119, 5.652, 13.159], [6.456, 7.503, 5.449], [4.176, 1.298, 9.932], [10.119, 5.2, 10.152], [7.07, 8.876, 7.663], [2.104, 7.164, 12.464], [5.55, 4.089, 10.653], [6.477, 4.986, 9.704], [10.324, 4.552, 11.639], [4.774, 1.324, 13.43], [9.832, 9.721, 10.614], [3.097, 2.569, 7.839], [2.08, 8.963, 5.644], [1.762, 10.338, 6.474], [2.645, 7.499, 6.125], [8.332, 1.097, 7.124], [2.472, 10.2, 7.918], [7.482, 9.965, 5.303], [10.321, 6.966, 8.173], [2.699, 8.824, 10.221], [4.007, 6.961, 5.436], [0.625, 5.881, 9.092], [3.258, 1.229, 12.808], [2.395, 1.121, 5.719], [9.466, 9.969, 9.039], [4.06, 3.873, 10.014], [0.201, 0.15, 6.803], [9.241, 6.435, 7.052], [7.943, 5.784, 7.743], [0.258, 2.035, 10.235], [3.154, 8.936, 8.652], [0.247, 8.432, 10.992], [3.266, 2.56, 9.44], [5.884, 4.93, 5.151], [5.484, 4.382, 21.833], [5.487, 7.883, 21.826], [8.012, 0.889, 22.027], [0.132, 7.009, 17.553], [8.009, 7.887, 22.024], [4.228, 0.882, 23.41], [4.759, 1.32, 19.717], [9.478, 4.385, 23.422], [2.758, 7.879, 22.017], [6.857, 6.276, 20.201], [0.715, 4.882, 17.944], [0.237, 0.895, 21.828], [9.288, 0.205, 15.967], [2.35, 2.429, 15.176], [4.229, 4.38, 23.415], [5.855, 4.464, 19.675], [5.563, 7.888, 19.687], [5.518, 2.634, 23.79], [6.429, 2.57, 20.169], [0.233, 4.383, 21.839], [9.478, 7.886, 23.411], [7.86, 4.611, 17.07], [10.32, 4.589, 19.776], [3.078, 2.628, 23.844], [9.569, 10.26, 19.672], [8.524, 4.244, 18.849], [0.269, 9.637, 23.773], [1.745, 9.638, 20.18], [1.646, 9.633, 22.306], [0.236, 7.881, 21.828], [2.762, 0.886, 22.019], [3.079, 9.63, 23.831], [10.214, 8.039, 15.697], [0.721, 0.812, 19.528], [8.943, 8.468, 19.836], [9.881, 6.637, 19.433], [8.328, 6.141, 23.843], [9.481, 0.886, 23.413], [5.488, 0.893, 21.831], [1.642, 2.633, 22.318], [4.083, 3.498, 19.535], [5.517, 9.634, 23.777], [0.749, 2.774, 20.054], [6.894, 6.135, 22.315], [2.832, 5.084, 18.815], [8.009, 4.386, 22.036], [4.89, 1.265, 17.718], [3.079, 6.135, 23.841], [8.034, 8.74, 16.022], [6.896, 9.637, 22.314], [0.945, 1.202, 17.477], [2.808, 1.304, 19.19], [2.771, 8.846, 18.522], [2.766, 3.763, 17.169], [4.226, 7.88, 23.405], [1.641, 6.13, 22.318], [8.33, 9.636, 23.842], [2.948, 1.735, 17.219], [0.268, 6.137, 23.789], [6.894, 2.636, 22.32], [0.81, 8.925, 17.938], [8.253, 7.58, 13.822], [7.072, 9.174, 20.133], [4.381, 6.154, 19.556], [1.615, 5.648, 20.24], [9.583, 5.443, 16.163], [2.299, 6.933, 17.86], [1.236, 10.455, 14.333], [8.33, 2.635, 23.849], [5.517, 6.134, 23.782], [0.27, 2.632, 23.792], [2.758, 4.382, 22.033], [2.962, 10.029, 16.872], [5.973, 5.243, 14.665], [0.699, 10.001, 16.25], [1.26, 5.623, 14.557], [5.787, 8.262, 15.161], [8.671, 1.718, 14.996], [7.641, 10.009, 14.179], [1.054, 4.072, 16.042], [10.298, 2.704, 15.07], [4.907, 8.094, 17.701], [8.806, 8.171, 17.857], [7.221, 6.661, 16.525], [4.407, 9.625, 19.683], [5.351, 6.647, 16.122], [9.782, 6.386, 14.398], [5.141, 9.994, 16.456], [7.842, 2.766, 16.308], [5.981, 4.714, 17.678], [6.96, 9.935, 17.009], [1.572, 1.636, 13.629], [7.242, 8.821, 12.834], [4.948, 0.574, 14.8]]}, "structure_after_r2SCAN": {"cell_angstrom": [10.5, 10.5, 29.0], "elements": "Si Si O O O O O Si O O Si O O O Si O O O Si O O Si Si O O O O Si O O O O Si O Si O Si O Si O O O O O Si O Si Si Si O O Si Si O O O O O O Si O O O O O Si O Si Si O Si O O O O Hf O Hf Hf Hf O O O O O O Hf Hf Hf O O O Hf Hf Hf O O O O O Hf O O O O Hf Hf O O Hf O Hf O O O Hf Hf O O O Hf Hf O O Hf O Hf Hf O Hf O Hf O O O O O O O O O O O O O O Sc O O Te O Sc O O O O O Te Sc Sc O O O Te Te O", "tags": "0001110101000000110010010001101100011110110111111000000001011011000101102221221221121121121221121121222211112222121212121211112221221111111122221111111111111111111111", "positions_angstrom": [[7.484, 8.54, 6.115], [7.099, 0.85, 6.104], [1.597, 6.34, 5.773], [5.431, 0.639, 12.097], [5.493, 4.939, 12.023], [8.449, 9.539, 11.477], [4.735, 9.194, 8.782], [1.705, 7.787, 10.969], [6.748, 2.186, 5.237], [0.123, 0.585, 10.948], [2.865, 2.581, 6.24], [6.34, 3.605, 7.348], [8.898, 7.745, 6.162], [1.711, 3.65, 5.803], [1.023, 4.974, 6.414], [5.766, 0.5, 7.003], [3.475, 5.168, 13.59], [9.318, 5.29, 12.659], [5.43, 6.338, 5.879], [4.28, 2.982, 5.6], [6.227, 2.663, 10.73], [6.027, 9.98, 8.254], [9.657, 0.68, 7.934], [9.942, 3.005, 11.283], [5.428, 6.012, 7.494], [2.886, 7.628, 7.73], [1.308, 4.886, 8.016], [4.987, 4.534, 13.519], [1.773, 6.516, 9.987], [9.919, 5.189, 6.222], [6.523, 0.27, 9.604], [1.31, 4.669, 12.104], [6.574, 5.019, 8.13], [10.076, 2.051, 8.728], [5.82, 3.424, 5.807], [1.763, 2.501, 10.11], [5.586, 1.19, 10.569], [5.026, 2.915, 13.514], [2.017, 5.694, 13.16], [6.456, 7.503, 5.449], [4.133, 1.308, 9.86], [10.086, 5.196, 10.089], [7.07, 8.876, 7.663], [2.062, 7.2, 12.453], [5.508, 4.113, 10.655], [6.455, 4.99, 9.701], [10.235, 4.583, 11.592], [4.524, 1.38, 13.3], [9.789, 9.727, 10.594], [3.097, 2.569, 7.839], [2.08, 8.963, 5.644], [1.762, 10.338, 6.474], [2.645, 7.499, 6.125], [8.332, 1.097, 7.124], [2.472, 10.2, 7.918], [7.482, 9.965, 5.303], [10.321, 6.966, 8.173], [2.692, 8.828, 10.215], [4.007, 6.961, 5.436], [0.624, 5.884, 9.085], [3.048, 1.429, 12.598], [2.395, 1.121, 5.719], [9.452, 9.963, 9.011], [4.023, 3.894, 10.002], [0.201, 0.15, 6.803], [9.241, 6.435, 7.052], [7.943, 5.784, 7.743], [0.221, 2.054, 10.234], [3.154, 8.936, 8.652], [0.221, 8.45, 10.962], [3.225, 2.585, 9.438], [5.884, 4.93, 5.151], [5.112, 4.61, 21.584], [5.115, 8.111, 21.577], [7.64, 1.117, 21.778], [-0.214, 7.17, 17.339], [7.637, 8.115, 21.775], [3.856, 1.11, 23.161], [4.406, 1.569, 19.497], [9.106, 4.613, 23.173], [2.386, 8.108, 21.768], [6.514, 6.495, 19.96], [0.328, 5.066, 17.734], [-0.135, 1.124, 21.579], [8.986, 0.333, 15.694], [2.072, 2.581, 14.972], [3.857, 4.609, 23.166], [5.544, 4.681, 19.419], [5.206, 8.083, 19.469], [5.146, 2.863, 23.541], [6.105, 2.793, 19.927], [-0.138, 4.611, 21.59], [9.106, 8.114, 23.162], [7.427, 4.784, 16.705], [9.885, 4.799, 19.53], [2.706, 2.856, 23.595], [9.212, 10.467, 19.42], [8.09, 4.512, 18.518], [-0.102, 9.865, 23.524], [1.374, 9.862, 19.943], [1.274, 9.861, 22.056], [-0.136, 8.11, 21.579], [2.39, 1.114, 21.77], [2.707, 9.859, 23.582], [9.94, 8.176, 15.471], [0.354, 1.038, 19.27], [8.593, 8.677, 19.6], [9.527, 6.84, 19.22], [7.956, 6.369, 23.594], [9.109, 1.115, 23.164], [5.117, 1.121, 21.582], [1.27, 2.861, 22.069], [3.764, 3.678, 19.316], [5.146, 9.862, 23.528], [0.335, 2.996, 19.776], [6.522, 6.363, 22.066], [2.47, 5.256, 18.624], [7.638, 4.614, 21.787], [4.558, 1.442, 17.511], [2.708, 6.364, 23.592], [7.695, 8.892, 15.811], [6.525, 9.865, 22.065], [0.596, 1.387, 17.21], [2.447, 1.529, 18.972], [2.381, 8.998, 18.343], [2.379, 3.905, 17.004], [3.855, 8.108, 23.156], [1.27, 6.358, 22.069], [7.959, 9.864, 23.593], [2.618, 1.881, 16.999], [-0.104, 6.366, 23.54], [6.522, 2.865, 22.071], [0.454, 9.09, 17.723], [7.954, 7.638, 13.677], [6.714, 9.377, 19.874], [4.024, 6.345, 19.339], [1.227, 5.843, 20.002], [9.218, 5.568, 15.903], [1.938, 7.092, 17.643], [1.073, 10.577, 14.151], [7.958, 2.863, 23.6], [5.146, 6.362, 23.533], [-0.102, 2.86, 23.543], [2.386, 4.61, 21.784], [2.618, 10.172, 16.71], [5.898, 5.172, 14.676], [0.393, 10.131, 16.024], [1.071, 5.72, 14.491], [5.498, 8.409, 14.958], [8.365, 1.852, 14.753], [7.323, 10.104, 13.932], [0.682, 4.157, 15.894], [9.993, 2.805, 14.803], [4.584, 8.192, 17.442], [8.501, 8.369, 17.619], [6.873, 6.88, 16.402], [4.05, 9.799, 19.393], [5.02, 6.831, 15.959], [9.572, 6.539, 14.211], [4.801, 10.129, 16.33], [7.564, 2.872, 16.081], [5.554, 4.958, 17.422], [6.647, 10.122, 16.77], [1.351, 1.752, 13.438], [7.029, 8.867, 12.625], [4.517, 0.627, 14.668]]}, "run_times": ["melt and quench of 2 cells with the learned potential PET-MAD, 64 runs (166 atoms): 2,055 to 4,814 s each on 4 vCPUs (AMD EPYC, Intel Xeon).", "r²SCAN relaxation, 128 runs (166 atoms): 116 to 928 s each on 16 vCPUs (AMD EPYC, Intel Xeon).", "HSE06 single point, 4 runs (166 atoms): 445 to 542 s each on 16 vCPUs (AMD EPYC)."]}